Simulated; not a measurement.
{"formula": "NdTl3", "space_group": "Pm-3m", "property": "electric field gradients and quadrupole couplings", "method": {"name": "r²SCAN", "program": "our DFT code", "known_error": "In our tests on 74 crystals, 83 quadrupole couplings of various elements lay typically 10% from the measured ones, and within 25% four times in five, though small ones can be far off."}, "notes": ["The gradients are for atoms at rest. Vzz is the tensor's principal value of largest size.", "Spin–orbit coupling is left out, which can move the gradients at and beside Tl. In our tests it moved some heavy elements' by next to nothing, and Bi's in Bi₂Se₃ by over half.", "We haven't compared a gradient at Tl with measurement, so the known error doesn't cover it.", "In our tests on five metals of lanthanides with 4f in the core, each relaxed in both codes, our DFT code's and VASP's gradients at atoms other than the lanthanide and Pt differed by up to a quarter, and small ones and their asymmetries by more.", "The remaining notes are on the crystal's structure and ground state.", "Nd is calculated as trivalent, with its 4f electrons held in the core, so their moment and levels are left out. Its PAW file is pslibrary's, regenerated with an added f projector that was set by agreement with VASP.", "The ground state's values with spin–orbit coupling are our DFT code's without it, plus the changes that VASP finds in r²SCAN, since our DFT code can't add it with our PAW files that hold 4f electrons in the core."], "structure": {"cell": {"a": 4.796}, "sites": [["Nd", "1a", 0, 0, 0], ["Tl", "3c", 0, 0.5, 0.5]], "relaxed_in": "r²SCAN", "starting_structure": "a measured one from the Crystallography Open Database"}, "values": {"sites": {"Nd": {"Vzz_1e21_V_per_m2": 0.0}, "Tl": {"Vzz_1e21_V_per_m2": 28.9, "asymmetry": 0.0, "Vzz_axis": "along ⟨100⟩"}}}, "ground_state": {"method": "r²SCAN", "program": "our DFT code", "energy_above_hull_meV_per_atom": 0, "magnetic_order_without_4f_moments": "none"}, "notes_on_the_results": {"notes": ["Among the atoms of Tl, Vzz lies along 3 different directions.", "By Löwdin's projections, Tl's p orbital along the axis of Vzz holds 0.49 electrons, and the two across it 0.67 each on average. These counts move charge from anions to cations, so they compare only between sites with like neighbours, and to about 0.03 electron. In our tests an imbalance of under 0.2 electron followed the gradient poorly.", "The remaining notes are on the crystal's structure and ground state.", "Spin–orbit coupling takes the ground state's density of states at the Fermi level from 0.47 to 0.58 per eV per atom."]}, "run_times": {"this_property": ["Our DFT code, r²SCAN single point with electric field gradients, 2 runs (4 atoms): 10 s (3,456 k-points) and 20 s (9,826 k-points) on 4 vCPUs (AMD EPYC).", "Our DFT code, r²SCAN single point (4 atoms, 2,048 k-points): 8 s on 4 vCPUs (AMD EPYC).", "Together these used 2.5 vCPU-minutes."]}}